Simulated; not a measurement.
{"formula": "Pd2PtAu6", "space_group": "C2/m", "property": "orbital make-up of the electronic states", "method": {"name": "r²SCAN, with Löwdin's projections of the states", "program": "our DFT code", "known_error": "In our tests on 61 crystals, our DFT code and VASP agreed within 0.05 eV on a centre and 1 point on a share nine times in ten, but another choice of orbitals often changes a share by 10 to 60% of itself, and typically moves a centre by 0.1 eV, or by 0.3 for an early metal's d and 0.7 for a metal's p."}, "notes": ["Our DFT code projects the states on free atoms' orbitals, made orthogonal by Löwdin's method, and our own script averages over energy, so counts and shares are approximate.", "A shell's centre is the mean energy of the middle 80% of its filled states, over all its element's atoms, and its marks are the means around their 10% and 90% points. Its count includes its share of the bonds, so a formally empty shell has one too.", "Energies are from the Fermi level, and states are counted down to −12 eV. A shell may have gaps between its marks, so its centre is a mean and needn't be a level. Weight in a distant band can pull a mark far out, and the centre too.", "Densities of states are of both spins, and are converged to about 5%, except beside narrow peaks and in dips. Those at the Fermi level are averaged over about 0.1 eV, so beside a steep edge they take in its tail.", "The rest of the states lies in shells that aren't named, such as most elements' outer s, or in no orbital, as between the atoms. Most metals' empty p shells aren't projected on, so their neighbours' counts and shares take in part of that weight.", "These states are calculated without spin–orbit coupling, which would split Au 5d and Pt 5d."], "values": {"filled_shells": {"Pd 4d": {"electrons_per_atom": 9.4, "centre_eV": -2.03, "lower_mark_eV": -4.7, "upper_mark_eV": -0.7}, "Pt 5d": {"electrons_per_atom": 9.2, "centre_eV": -2.33, "lower_mark_eV": -5.5, "upper_mark_eV": -0.7}, "Au 5d": {"electrons_per_atom": 9.7, "centre_eV": -4.08, "lower_mark_eV": -5.9, "upper_mark_eV": -1.8}}, "states_at_the_fermi_level_per_eV_per_atom": 0.32, "mean_states_per_eV_per_atom_in_ranges_from_the_fermi_level": {"−1.5 to 0 eV": 1.29, "−0.3 to 0 eV": 0.34, "0 to 0.3 eV": 0.28, "0 to 1.5 eV": 0.28}, "shares_at_the_fermi_level_percent": {"Pd 4d": 29, "Au 5d": 18, "Pt 5d": 14, "the rest": 39}, "states_at_the_fermi_level_per_eV_per_atom_of_its_element": {"Pd 4d": 0.42, "Pt 5d": 0.4, "Au 5d": 0.089}}, "structure": {"cell": {"a": 7.532, "b": 4.833, "c": 8.42, "beta": 99.22}, "sites": [["Pd", "4i", 0.3332, 0, 0.5561], ["Pt", "2a", 0, 0, 0], ["Au", "4i", 0.0009, 0, 0.3366], ["Au", "4i", 0.3331, 0, 0.8894], ["Au", "4i", 0.3331, 0, 0.227]], "relaxed_in": "r²SCAN", "starting_structure": "a calculated one from the Alexandria database"}, "ground_state": {"method": "r²SCAN", "program": "our DFT code", "energy_above_hull_meV_per_atom": 61, "magnetic_order": "none"}, "notes_on_the_results": {"notes": ["Within 1.5 eV of the Fermi level the density of states, per eV and atom and averaged over about 0.1 eV, is highest (2.09) at −1.35 eV. Within 1.5 eV of the Fermi level it is lowest (0.26) at +1.45 eV."]}, "run_times": {"this_property": ["Our DFT code, r²SCAN single point with density of states (9 atoms, 405 k-points, 2,048-point k-mesh for the density of states): 27 s on 16 vCPUs (AMD EPYC)."]}}